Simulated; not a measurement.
{"formula": "Rb2PtAs2", "space_group": "Cmcm", "property": "surface energy and band edges", "of": {"face": "(1 3 0)", "terminations": ["Rb, with half a plane of As at 0.44 Å and As at 1.88 Å beneath it as cut", "Rb, with Rb at 0.55 Å, half a plane of As at 0.99 Å and Rb at 1.99 Å beneath it as cut"]}, "method": {"name": "r²SCAN+rVV10 on a slab", "program": "dft"}, "notes": ["The cut isn't flat, but goes round some atoms.", "The cut breaks 15.7 Rb–As (3.46 to 3.75 Å) bonds per nm², besides 10.5 Rb–Rb (3.73 to 4.37 Å) contacts, for the two new faces together.", "The slab's two sides differ, so its energy and stress are their means, and any pair of numbers is in the order of the terminations.", "The slab is bare and stoichiometric. A learned potential (PET-OMat) chose its cut.", "The values leave out spin–orbit coupling."], "caution": "Some of these results are doubtful; see the notes after them.", "values": {"mean_surface_energy_J_per_m2": null, "ionisation_energy_eV": null, "electron_affinity_eV": null}, "structure": {"cell": {"a": 6.592, "b": 14.595, "c": 6.214}, "sites": [["Rb", "4c", 0, 0.2048, 0.25], ["Rb", "4c", 0, 0.5848, 0.25], ["Pt", "4a", 0, 0, 0], ["As", "8g", 0.1837, 0.8937, 0.25]], "relaxed_in": "r²SCAN+rVV10", "starting_structure": "a calculated one from the Materials Project", "slab": {"atoms": 50, "thickness_A": 19.6, "surface_cell": {"a": 6.21, "b": 12.29, "gamma": 90.0}}}, "ground_state": {"method": "r²SCAN+rVV10", "program": "dft", "energy_above_hull_meV_per_atom": 0, "magnetic_order": "none"}, "notes_on_the_results": {"notes": ["As cut, the slab has an electric field inside, from a polar cut or from charge that passes between its sides, and it wasn't relaxed. Another termination of this face needn't have one. Such a field tilts a slab's levels, and makes its energy depend on its thickness. So its figures are unreliable, and none is given as a value.", "The remaining notes are on the crystal's structure and ground state.", "An estimate puts this formula's other structure higher. It rests on a stored DFT result in the DFT code's r²SCAN, shifted by a fit to the scale of the DFT code's r²SCAN+rVV10. Only the shift depends on a structure that a learned potential relaxed.", "At its size, the gap in r²SCAN+rVV10 is typically 20 to 40% too narrow, by our tests, and can be under half the real one."], "on_the_method": {"known_error": "None applies, since it gives no value."}}, "run_times": {"this_property": ["The learned potential PET-OMat, first guess at the structure, which DFT may not use (10 atoms): 12 s on 4 vCPUs (AMD EPYC).", "The learned potential PET-OMat, screening and relaxations of candidate slabs, 4 runs (at most 128 atoms): from 53 s (1 face) to 6.8 min (13 faces) on 16 vCPUs, summing to 11 min.", "r²SCAN+rVV10 relaxation in a fixed cell, 2 runs (cell with vacuum): 42 s (20 atoms, 16 k-points, 5 steps) and 3.1 min (40 atoms, 8 k-points, 7 steps) on 4 vCPUs.", "r²SCAN+rVV10 relaxation in a fixed cell (40 atoms, 18 k-points, cell with vacuum, 2 steps): 32 s on 16 vCPUs (AMD EPYC).", "r²SCAN+rVV10 single point, 5 runs: from 13 s (10 atoms, 5×5×5 k-mesh) to 4.8 min (40 atoms, 36 k-points, cell with vacuum) on 4 vCPUs (Intel Xeon), summing to 6.8 min.", "r²SCAN+rVV10 single point (10 atoms, 765 k-points): 27 s on 16 vCPUs (AMD EPYC).", "r²SCAN+rVV10 relaxation in a fixed cell, 3 runs (cell with vacuum): from 27 s (30 atoms, 12 k-points, 5 steps) to 75 s (40 atoms, 12 k-points, 4 steps) on 16 vCPUs (Intel Xeon), summing to 2.3 min.", "r²SCAN+rVV10 single point, 5 runs (cell with vacuum): from 18 s (30 atoms, 6 k-points) to 3.4 min (50 atoms, 45 k-points) on 16 vCPUs (Intel Xeon), summing to 6.3 min.", "r²SCAN+rVV10 single point, 3 runs: from 18 s (10 atoms, 135 k-points) to 65 s (30 atoms, 20 k-points, cell with vacuum) on 4 vCPUs (Intel Xeon), summing to 1.8 min.", "r²SCAN+rVV10 single point with band energies, 2 runs (bands at 16 k-points, cell with vacuum): 34 s (30 atoms, 25 k-points) and 73 s (40 atoms, 20 k-points) on 16 vCPUs (Intel Xeon).", "r²SCAN+rVV10 single point with band energies, 2 runs (10 atoms, bands at 1 k-point): 24 s (48 k-points) and 29 s (90 k-points) on 4 vCPUs (Intel Xeon).", "HSE06 single point with band energies (10 atoms, 48 k-points, bands at 1 k-point): 24 s on 16 vCPUs (Intel Xeon).", "HSE06 single point, 2 runs (cell with vacuum): 50 s (20 atoms, 9 k-points) and 73 s (30 atoms, 6 k-points) on 16 vCPUs (Intel Xeon).", "Together these used 7.4 vCPU-hours.", "These runs were for 4 cuts of its faces together."]}}